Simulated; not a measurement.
{"property": "binding energies and charge levels of a defect pair", "host": "orthorhombic Si₂N₂O", "formula": "Si2N2O", "space_group": "Cmc2_1", "defect": "F on a site of O next to a vacancy of Si", "symbol": "F_O–v_Si", "method": "The defects' values and the gaps are calculated by DFT, and not measured. The main ones are the hybrid HSE06's, with PBE0's and r²SCAN's beside them where those were obtained. The program is the DFT code, a plane-wave PAW code, at 420 eV, with one mean-value k-point in each supercell. In every functional the cell is held at r²SCAN's lattice, and the host's sites and the distances between them are r²SCAN's. At each charge r²SCAN relaxed many starts in the small cell (sites, bonds made or broken, spins and random moves), and the best of those in the main cell. HSE06 then relaxed the best few at the charges that might be stable, with further starts where a carrier might settle on one atom. PBE0, whose gap is wider, relaxed HSE06's lowest states again. Charged cells have Kumagai and Oba's correction (Phys. Rev. B 89, 195205), by our own code, with the static permittivity. Band edges are the perfect crystal's in the same functional, a hybrid's from a coarse mesh plus r²SCAN's change to a fine one, and they aren't shifted to the measured gap. As a check of the size, r²SCAN's lowest structures were relaxed again in the large cell. There is no spin–orbit coupling, dispersion term or vibrational energy. Each run's spin is collinear and fixed. Open shells with no net spin were tried only on dangling bonds in a covalent crystal, or where some moments had turned over by themselves. Holes on separate anions were mostly tried only with parallel spins, so their net spin is undecided.", "known_error": "Against 60 measured levels of pairs, most of them in Si and none a deep one in an oxide, this method's HSE06 missed by 0.09 eV on average and by at most 0.42, so close levels or spins may be in the wrong order, and 14 of the 60 came out metastable or at or beyond a band's edge. Against 18 measured binding energies HSE06 missed by 0.21 eV on average and by at most 0.74, nearly always binding too strongly. Other functionals' values weren't checked against measurements. Levels in wide-gap oxides and nitrides are probably less sure, since they move with the share of exact exchange. The large cell moved about 95% of r²SCAN's levels and bindings by 0.09 eV or less, though it tends to move a layered host's further. Searching 61 defects again, with three times the random moves, found a lower state in HSE06 for 5 of them, by 0.2 to 0.5 eV, and at 7 of 183 stable charges.", "definitions": "The two parts are nearest neighbours of their kinds of site, and an interstitial lies beside its partner or on an atom beside it. A binding energy is the separate parts' energy less the pair's, so it's positive where they attract. At a fixed charge the parts share it in the cheapest way that their counted states allow, which may leave a hole (h⁺) or an electron (e⁻) to the crystal. At a given Fermi level each has its own stable charge, and electrons come and go at that level. A neutral defect is the lowest of its neutral state and its charged ones with their carriers given to the crystal, at the band's edge or self-trapped. Each charge has the lowest sites, shape and spin that were found for it, so a level may join states on unlike sites. Levels are thermodynamic. Stable charges, structures and unlabelled values are HSE06's. A level at or just beyond an edge is of a localised state, and may lie inside the real gap, above all where HSE06's is too narrow. Another functional's values are for the same charges, from its own valence band, and may lie outside its own gap. They're left out where no such state was obtained in it, or its lowest isn't counted. A state isn't counted if a carrier has over 30% of its weight spread on the far half of the atoms, so shallow, hydrogen-like levels are missing, and such a donor or acceptor shows as charged across the gap. Nor is one in which the host breaks down at an extreme charge, by joining its anions with more holes than the parts bring or by further atoms leaving their sites, though most that have a milder charge's shape do count, as do most pairs with v_O at +2. Such states weren't searched in full. A state's energy is its cell's less the perfect cell's, with its electrons exchanged at the valence band's top and no reservoir for its atoms. Its nearest atoms are in Å from its middle. An atom's moment is the spin in its share of the cell, which can be a neighbour's dangling bond's. A small v is a vacancy.", "notes_with_values_in_HSE06_unless_they_name_another_method": ["Some of these results are doubtful; see the notes after them."], "band_gap_eV": {"HSE06": 6.61, "PBE0": 7.36, "r2SCAN": 5.61}, "binding_energies": {"at_fixed_charge": [{"reaction": "F_O(+1) + v_Si(0) → F_O–v_Si(+1)", "binding_eV": {"HSE06": 3.47, "PBE0": 3.47, "r2SCAN": 3.39, "r2SCAN_in_the_large_cell": 3.38}}, {"reaction": "F_O(+1) + v_Si(-1) → F_O–v_Si(0)", "binding_eV": {"HSE06": 3.87, "PBE0": 3.87, "r2SCAN": 3.67, "r2SCAN_in_the_large_cell": 3.6}}, {"reaction": "F_O(+1) + v_Si(-2) → F_O–v_Si(-1)", "binding_eV": {"HSE06": 3.75, "PBE0": 3.75, "r2SCAN": 4.07, "r2SCAN_in_the_large_cell": 4.13}}, {"reaction": "F_O(+1) + v_Si(-3) → F_O–v_Si(-2)", "binding_eV": {"HSE06": 4.76, "PBE0": 4.76, "r2SCAN": 4.68, "r2SCAN_in_the_large_cell": 4.7}}, {"reaction": "F_O(-1) + v_Si(-2) → F_O–v_Si(-3)", "binding_eV": {"HSE06": 5.04, "PBE0": 5.05, "r2SCAN": 5.12, "r2SCAN_in_the_large_cell": 5.18}}], "by_fermi_level_in_HSE06": [{"fermi_level": "the valence band's top", "reaction": "F_O(+1) + v_Si(+1) + e⁻ → F_O–v_Si(+1)", "doubt": "Undecided, since in HSE06 it would move by +1.4 eV with the rearranged states that aren't counted.", "binding_eV": {"HSE06": 2.23}}, {"fermi_level": "mid-gap", "reaction": "F_O(+1) + v_Si(-2) + e⁻ → F_O–v_Si(-2)", "binding_eV": {"HSE06": 4.26}}, {"fermi_level": "the conduction band's bottom", "reaction": "F_O(-1) + v_Si(-4) → F_O–v_Si(-3) + 2 e⁻", "binding_eV": {"HSE06": 0.12}}], "between_neutral_defects_in_HSE06": {"binding_eV": {"HSE06": 5.5}, "with_their_carriers_in_the_crystal": []}}, "stable_charges_in_HSE06": [1, 0, -1, -2, -3], "charge_transition_levels": [{"transition": "(+1/0)", "above_valence_band_eV": {"HSE06": 2.48, "PBE0": 2.87, "r2SCAN": 1.81, "r2SCAN_in_the_large_cell": 1.8}, "below_conduction_band_in_HSE06_eV": 4.12}, {"transition": "(0/-1)", "above_valence_band_eV": {"HSE06": 2.55, "PBE0": 2.94, "r2SCAN": 1.39, "r2SCAN_in_the_large_cell": 1.39}, "below_conduction_band_in_HSE06_eV": 4.06}, {"transition": "(-1/-2)", "above_valence_band_eV": {"HSE06": 2.79, "PBE0": 3.18, "r2SCAN": 2.19, "r2SCAN_in_the_large_cell": 2.22}, "below_conduction_band_in_HSE06_eV": 3.81}, {"transition": "(-2/-3)", "above_valence_band_eV": {"HSE06": 3.68, "PBE0": 4.08, "r2SCAN": 3.1, "r2SCAN_in_the_large_cell": 3.07}, "below_conduction_band_in_HSE06_eV": 2.92}], "parts_alone": {"F_O": {"stable_charges_in_HSE06": [1, -1], "charge_transition_levels": [{"transition": "(+1/-1)", "above_valence_band_eV": {"HSE06": 3.88, "PBE0": 4.27, "r2SCAN": 3.17, "r2SCAN_in_the_large_cell": 3.17}, "below_conduction_band_in_HSE06_eV": 2.72}], "levels_of_metastable_charges_between": [{"transition": "(+1/0)", "above_valence_band_eV": {"HSE06": 4.51, "r2SCAN": 3.77}, "below_conduction_band_in_HSE06_eV": 2.1}, {"transition": "(0/-1)", "above_valence_band_eV": {"HSE06": 3.26, "r2SCAN": 2.57}, "below_conduction_band_in_HSE06_eV": 3.35}]}, "v_Si": {"stable_charges_in_HSE06": [1, 0, -2, -3, -4], "charge_transition_levels": [{"transition": "(+1/0)", "above_valence_band_eV": {"HSE06": 1.24, "r2SCAN": 0.6}, "below_conduction_band_in_HSE06_eV": 5.36}, {"transition": "(0/-2)", "above_valence_band_eV": {"HSE06": 2.66, "PBE0": 3.05, "r2SCAN": 1.94, "r2SCAN_in_the_large_cell": 1.97}, "below_conduction_band_in_HSE06_eV": 3.95}, {"transition": "(-2/-3)", "above_valence_band_eV": {"HSE06": 3.8, "PBE0": 4.19, "r2SCAN": 2.8, "r2SCAN_in_the_large_cell": 2.78}, "below_conduction_band_in_HSE06_eV": 2.81}, {"transition": "(-3/-4)", "above_valence_band_eV": {"HSE06": 4.49, "PBE0": 4.88, "r2SCAN": 3.93, "r2SCAN_in_the_large_cell": 4.0}, "below_conduction_band_in_HSE06_eV": 2.11}], "levels_of_metastable_charges_between": [{"transition": "(0/-1)", "above_valence_band_eV": {"HSE06": 2.88, "PBE0": 3.27, "r2SCAN": 2.1, "r2SCAN_in_the_large_cell": 2.02}, "below_conduction_band_in_HSE06_eV": 3.73}, {"transition": "(-1/-2)", "above_valence_band_eV": {"HSE06": 2.44, "PBE0": 2.82, "r2SCAN": 1.78, "r2SCAN_in_the_large_cell": 1.92}, "below_conduction_band_in_HSE06_eV": 4.17}]}}, "states": [{"method": "HSE06", "charge": 1, "stable_for_fermi_levels_eV": [0.0, 2.48], "net_spin_μB": 0, "structure": "One N lies 0.99 Å from a 4-fold site of Si, with 2 N at 1.29 to 1.30 Å. One F lies on a 2-fold site of O, with 1 Si at 1.60 Å. A 3-fold site of N is empty, 2.00 Å from the N and 2.85 Å from the F. Those two atoms are 2.70 Å apart. Of the host's other atoms, these have drawn together: Si–Si from 3.04 to 2.50 Å.", "energy_eV": {"HSE06": 402.618}, "of_which_Kumagai_Oba_correction_eV": 0.144, "nearest_atoms": ["N -1.08 -0.13 0.65", "F 1.58 0.31 0.62", "N -1.12 0.99 1.28", "N -0.84 -1.27 1.23", "Si -0.25 -1.44 -2.09", "Si -1.34 0.81 -2.08", "Si 3.13 -0.03 0.40", "O 1.33 -1.68 -1.73"], "next_state_found": {"method": "HSE06", "higher_by_eV": {"HSE06": 2.65}, "net_spin_μB": 4, "structure": "One F lies on a 2-fold site of O, with 1 Si at 1.59 Å. A 4-fold site of Si is empty, 1.75 Å from the F. Its largest moments, in μB, are 1.55 on N, 0.93 on N and 0.88 on N."}}, {"method": "HSE06", "charge": 0, "stable_for_fermi_levels_eV": [2.48, 2.55], "net_spin_μB": 1, "structure": "One N lies 0.99 Å from a 4-fold site of Si, with 2 N at 1.38 to 1.40 Å. One F lies on a 2-fold site of O, with 1 Si at 1.59 Å. A 3-fold site of N is empty, 1.92 Å from the N and 2.87 Å from the F. Those two atoms are 2.75 Å apart. Of the host's other atoms, these have drawn together: Si–Si from 3.04 to 2.47 Å. Its largest moments, in μB, are 0.63 on N, 0.14 on N and 0.12 on N.", "energy_eV": {"HSE06": 405.101}, "of_which_Kumagai_Oba_correction_eV": 0, "nearest_atoms": ["N -1.10 -0.13 0.58", "F 1.60 0.33 0.66", "N -1.10 1.04 1.31", "N -0.78 -1.32 1.25", "Si -1.32 0.79 -2.01", "Si -0.26 -1.45 -2.04", "Si 3.13 -0.04 0.43", "O 1.33 -1.69 -1.70"], "next_state_found": {"method": "HSE06", "higher_by_eV": {"HSE06": 0.57}, "net_spin_μB": 3, "structure": "One F lies on a 2-fold site of O, with 1 Si at 1.59 Å. A 4-fold site of Si is empty, 1.76 Å from the F. Its largest moments, in μB, are 0.91 on N, 0.85 on N and 0.81 on N."}}, {"method": "HSE06", "charge": -1, "stable_for_fermi_levels_eV": [2.55, 2.79], "net_spin_μB": 2, "structure": "One F lies on a 2-fold site of O, with 1 Si at 1.57 Å. A 4-fold site of Si is empty, 1.79 Å from the F. Its largest moments, in μB, are 0.79 on N, 0.77 on N and 0.16 on N.", "energy_eV": {"HSE06": 407.652}, "of_which_Kumagai_Oba_correction_eV": 0.383, "nearest_atoms": ["F 0.86 0.19 0.14", "Si 2.36 -0.19 -0.14", "N -1.95 1.03 0.60", "N -1.17 -1.82 0.59", "N -1.14 -0.32 -2.06"], "next_state_found": {"method": "HSE06", "higher_by_eV": {"HSE06": 1.98}, "net_spin_μB": 0, "structure": "One N lies between the sites, with 2 N at 1.46 to 1.57 Å. One F lies on a 2-fold site of O, with 1 Si at 1.58 Å. A 4-fold site of Si is empty, 1.36 Å from the N and 1.78 Å from the F. A 3-fold site of N is empty, 2.04 Å from the N and 2.85 Å from the F. The two empty sites are 1.72 Å apart. Those two atoms are 3.11 Å apart. Of the host's other atoms, these have drawn together: Si–Si from 3.04 to 2.46 Å."}}, {"method": "HSE06", "charge": -2, "stable_for_fermi_levels_eV": [2.79, 3.68], "net_spin_μB": 1, "structure": "One F lies on a 2-fold site of O, with 1 Si at 1.57 Å. A 4-fold site of Si is empty, 1.81 Å from the F. Its largest moments, in μB, are 0.78 on N.", "energy_eV": {"HSE06": 410.446}, "of_which_Kumagai_Oba_correction_eV": 1.273, "nearest_atoms": ["F 0.86 0.22 0.14", "Si 2.35 -0.20 -0.14", "N -1.14 -1.87 0.56", "N -2.02 1.08 0.59", "N -1.13 -0.34 -2.03"]}, {"method": "HSE06", "charge": -3, "stable_for_fermi_levels_eV": [3.68, 6.61], "net_spin_μB": 0, "structure": "One F lies on a 2-fold site of O, with 1 Si at 1.57 Å. A 4-fold site of Si is empty, 1.83 Å from the F.", "energy_eV": {"HSE06": 414.13}, "of_which_Kumagai_Oba_correction_eV": 2.74, "nearest_atoms": ["F 0.87 0.23 0.17", "Si 2.34 -0.21 -0.16", "N -1.12 -1.89 0.59", "N -2.04 1.09 0.61", "N -1.06 -0.32 -2.09"]}, {"method": "HSE06", "charge": -4, "stable_for_fermi_levels_eV": null, "net_spin_μB": 1, "structure": "One F lies between the sites, with 1 Si at 1.66 Å. A 4-fold site of Si is empty, 2.45 Å from the F. A 2-fold site of O is empty, 1.37 Å from the F. The two empty sites are 1.62 Å apart. Its largest moments, in μB, are 0.58 on Si and 0.10 on F.", "energy_eV": {"HSE06": 421.833}, "of_which_Kumagai_Oba_correction_eV": 4.547}], "search": {"charges_tried": [-5, -4, -3, -2, -1, 0, 1, 2, 3], "r2SCAN_relaxations_in_the_small_cell": 472, "r2SCAN_relaxations_in_the_main_cell": 49, "HSE06_relaxations": 20}, "host_crystal": {"lattice": "relaxed in r²SCAN", "primitive_cell_Å": ["0.0000 0.0000 4.8561", "4.4422 2.7507 0.0000", "-4.4422 2.7507 0.0000"], "atoms_Å": ["Si -2.8714 3.5795 4.8557", "Si 2.8714 1.9219 2.4276", "Si 2.8714 3.5795 4.8557", "Si -2.8714 1.9219 2.4276", "O 0.0000 1.1598 0.2482", "O 0.0000 4.3416 2.6763", "N -2.5025 3.4336 3.1812", "N 2.5025 2.0679 0.7531", "N 2.5025 3.4336 3.1812", "N -2.5025 2.0679 0.7531"], "static_permittivity_in_r2SCAN_xx_yy_zz": [5.3, 6.1, 6.4], "supercells": {"small": {"atoms": 80, "nearest_image_Å": 10.4}, "main": {"atoms": 160, "nearest_image_Å": 13.5, "matrix": [[-2, 2, 1], [-2, -2, -1], [0, -2, 1]], "k_point": [0.23, 0.27, -0.25]}, "large": {"atoms": 320, "nearest_image_Å": 17.2}}}, "notes_on_the_results": {"notes_with_values_in_HSE06_unless_they_name_another_method": ["F_O–v_Si(+1) has more of the host's atoms off their sites than at -3, so its further carriers may be held by the rearranged host as much as by the defect.", "F_O–v_Si(0) has more of the host's atoms off their sites than at -3, so its further carriers may be held by the rearranged host as much as by the defect.", "F_O–v_Si(-3) has a charge correction of 2.7 eV, so its energy is less sure.", "F_O–v_Si(+2) has a state in which atoms of the host have joined or left their sites to take the further holes, which isn't counted. It would lie under the less positive charges for a Fermi level below 0.34 eV.", "F_O–v_Si(+3) has a state in which atoms of the host have joined or left their sites to take the further holes, which isn't counted. It would lie under the less positive charges for a Fermi level below 0.72 eV.", "F_O(0) has more of the host's atoms off their sites than at +1, so its further carriers may be held by the rearranged host as much as by the defect.", "As the cell gives it, F_O would also take the charge -2 within 0.3 eV of the conduction band. That isn't counted, as those electrons may be the host's own, and so may those of any level as near to that band.", "v_Si(+1) wasn't searched in full, and its shape wasn't carried to further charges or to pairs, so a pair's binding against it may be too weak.", "v_Si(-2) has more of the host's atoms off their sites than at -4, so its further carriers may be held by the rearranged host as much as by the defect.", "v_Si(-3) has a charge correction of 2.6 eV, so its energy is less sure.", "v_Si(-4) has a charge correction of 4.5 eV, so its energy is less sure.", "v_Si(-4) fits a point charge poorly, so its correction may be off by 0.2 eV, by a rough estimate.", "In r²SCAN, at some Fermi levels, the atoms of v_Si are lower as another defect of charge +2, which isn't counted. There: One N lies 0.82 Å from a 4-fold site of Si, with 2 N at 1.31 to 1.34 Å. A 3-fold site of N is empty, 1.85 Å from the N. Of the host's other atoms, these have drawn together: N–Si from 3.23 to 2.08 Å."]}, "run_times": ["search of many r²SCAN relaxations, four at a time, in the small cell, 16 runs (79 to 80 atoms): 97 to 2,286 s each on 16 vCPUs (AMD EPYC, Intel Xeon).", "r²SCAN relaxation, in the main cell, 55 runs: 28 to 259 s each on 8 vCPUs (AMD EPYC, Intel Xeon).", "HSE06 band edges, in the primitive cell (10 atoms): 25 s on 32 vCPUs (AMD EPYC).", "r²SCAN band edges, in the primitive cell, 2 runs (10 atoms): 5 to 22 s each on 32 vCPUs (AMD EPYC).", "HSE06 relaxation, in the main cell, 21 runs: 6 to 15 s each on one H100.", "r²SCAN relaxation, in the large cell, 6 runs: 4 to 8 s each on one H100.", "PBE0 relaxation, in the main cell, 6 runs: 5 to 10 s each on one H100.", "PBE0 band edges, in the primitive cell (10 atoms): 18 s on 32 vCPUs (AMD EPYC)."]}